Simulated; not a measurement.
{"molecule": "GeMe3(vinyl)", "what": "How trimethyl(vinyl)germane ionises, takes up an electron and breaks into ions, in the gas", "formula": "C5H12Ge", "ligands": {"Me": "methyl", "vinyl": "vinyl"}, "about": "Each species is calculated as one molecule in vacuum, in its lowest form found. Molecules are chosen to fill series, and some have never been made.", "series": ["The ions of MMe3(vinyl), in the gas", "The ions of GeMe3X, in the gas", "The ions of GeMeₙ(vinyl), in the gas", "The ions of GeMe₄₋ₙ(vinyl)ₙ, in the gas", "Ions by the loss of Me from MMe3(vinyl), in the gas", "Ions by the loss of Me from GeMe3X, in the gas", "Ions by the loss of Me from GeMeₙ(vinyl), in the gas", "Ions by the loss of vinyl from MMe3(vinyl), in the gas", "Ions by the loss of X from GeMe3X, in the gas", "Ions by the loss of vinyl from GeMeₙ(vinyl), in the gas"], "method": {"program": "PySCF 2.15.1, with density fitting. Our own code converges most of its orbitals, by direct minimisation, moves the atoms, and does some of its sums in a faster order.", "structures": "Relaxed in ωB97X-D3(BJ) and def2-TZVP (def2-SVP on C and H past 12 atoms), with core potentials beyond Kr, and with diffuse s and p functions for an anion. Differences of its forces gave the harmonic vibrations. Hirshfeld's charges and spins rest on spherical, spin-restricted Hartree–Fock atoms in their ground configurations, with fractional fillings.", "search": "A neutral's shapes, conformers and spins were searched with the learned potential OrbMol-v2, and then with DFT. Each ion was relaxed in its likely spins, first in def2-SVP, from the neutral's structure, from forms that the potential proposed and, with up to 8 atoms, from stretched and bent ones. It's the lowest form that any start reached, even if its bonds changed. Other isomers weren't searched for, and may lie lower.", "energies": "Differences of single points on those structures, with all electrons and scalar relativity (X2C), in x2c-TZVPPall with diffuse s, p and d functions (on H, x2c-TZVPall with a diffuse s). Each electronic state is the lowest found in ωB97X-D3(BJ), and the other methods start from it. Open shells are unrestricted, and so is a singlet where that was found to lower it. The main method is ωB97M-V, whose VV10 term is added after convergence, and B2GP-PLYP is a double hybrid. Each species has the spin that is lowest in ωB97M-V, unless all three other functionals put another lower. PBE0, and r²SCAN more so, tend to spread a hole or an extra electron too widely, which makes such ions too stable. An anion counts only if it holds its electron, in ωB97M-V and at its own structure, since the energy of one that doesn't depends on the basis.", "CCSD(T)": "On BHandHLYP's determinant of the same state, in x2c-QZVPPall with diffuse s to f functions (on H, x2c-TZVPPall with diffuse s and p). The empty orbitals are cut to the natural ones with fillings over about 10⁻⁴, and MP2 adds the rest. The valence is correlated, with the outer core of groups 1 to 12 and the filled d shell of groups 13 and 14. It isn't extrapolated to a complete basis.", "shared_terms": "Every method's value includes the same spin–orbit shift, from two-component X2C with Boettger's screening, in a split-valence basis, with 30% exact and 70% non-collinear Slater exchange, whose spin part is scaled where a transition metal's spin would otherwise change. In tests that scaling itself lowered a state by up to 0.14 eV (2% of an ionisation energy), and which states had it isn't recorded. The shift can also miss much of a degenerate level's lowering, which matters most in small radicals of heavy metals. Adiabatic values and thresholds are for 0 K, with the same unscaled zero-point energies. Vertical ones have none. An affinity is positive where the anion lies below the neutral.", "neutrals_whose_search_was_refined_in_PBE0-D3(BJ)_in_dft": ["GeMe3(vinyl)", "CH3", "GeMe3", "C2H3"]}, "checks_against_measurements": ["On 58 measured vertical ionisation energies of main-group molecules (all closed-shell, and mostly halides, hydrides and organics), ωB97M-V is off by a mean of 0.14 eV (1.3%), which passes the limit of 3% that was set beforehand, as do its trends. It had no case like this one, so this counts as unchecked.", "On 34 measured adiabatic ionisation energies of main-group molecules (mostly small hydrides, halides and alkyls, and none of Ga, In, Sn or Zn), ωB97M-V is off by a mean of 0.16 eV (1.6%), which passes the limit of 3% that was set beforehand, as do its trends. It had no case like this one, so this counts as unchecked.", "On 16 measured thresholds of dissociative ionisation (of halomethanes, three hydrides and three carbonyls), ωB97M-V is off by a mean of 0.25 eV (2.1%), which passes the limit of 3% that was set beforehand, as do its trends. It had no case like this one, so this counts as unchecked.", "Vertical affinities and the other thresholds have no check of their own."], "check_of_the_search": "120 of these molecules, of up to 25 atoms, were drawn at random and calculated again from other starts, with twice the search. Of 63 main-group ones, 59 kept their ionisation energies and adiabatic affinity within 0.05 eV (about 0.5% of an ionisation energy), and in 1 a value changed by over 0.2 eV or only one search found the ion. Of 57 with a transition metal, 54 kept their ionisation energies and adiabatic affinity within 0.05 eV (about 0.5% of an ionisation energy), and in none a value changed by over 0.2 eV or only one search found the ion.", "check_in_a_second_code": "Psi4 1.11 repeated ωB97M-V's single points for 56 small molecules drawn at random, from its own first guess and with no search for the electronic state. Of 99 adiabatic ionisation energies and affinities, 88 agree within 0.02 eV (about 0.2% of an ionisation energy, or 1% of an affinity), and 9 differ by over 0.1 eV. In 8 of those Psi4's total energies are the higher, as they would be if it stopped in a higher state. The median difference is 0.3 meV. ", "ionisation": {"vertical_ionisation_energy": {"eV": {"ωB97M-V": 9.58, "PBE0-D3(BJ)": 9.27, "r²SCAN-D4": 9.09, "B2GP-PLYP-D3(BJ)": 9.63, "CCSD(T)": 9.76}, "agreement": "They agree on its sign, and span 0.67 eV (7% of ωB97M-V's).", "of_which_eV": {"spin–orbit": 0.0}}, "adiabatic_ionisation_energy": {"eV": {"ωB97M-V": 8.93, "PBE0-D3(BJ)": 8.76, "r²SCAN-D4": 8.64, "B2GP-PLYP-D3(BJ)": 8.98, "CCSD(T)": 9.12}, "agreement": "They agree on its sign, and span 0.48 eV (5% of ωB97M-V's).", "of_which_eV": {"zero-point": -0.08, "spin–orbit": 0.0}}, "the_ion's_relaxation_from_the_neutral's_structure_in_ωB97M-V_eV": -0.58, "the_orbital_that_is_emptied_in_ωB97M-V": {"percent_on": {"C 2p": 91, "Ge 4p": 4}, "rms_radius_Å": 2.1, "without_that_electron_it_is_a": "doublet"}}, "attachment": {"notes": ["At the neutral's structure, GeMe3(vinyl)⁻ isn't bound in these calculations, so no vertical affinity is given.", "No form of GeMe3(vinyl)⁻ was found that holds its electron and lies less than 1 eV above GeMe3(vinyl), in ωB97X-D3(BJ) and without zero-point energy."]}, "breaking": {"a_threshold_is": "The least energy that an electron has to bring, for two parts at rest in their lowest forms. An ion can appear later than that, since no barrier or rate of breaking is calculated, and attachment happens only at the molecule's resonances, which aren't calculated either. A negative threshold means that the step gives out energy. To break a bond into neutrals or an ion pair, an electron usually has to excite the molecule first, which can take several eV more than the energy given. Only the breaks that are listed were calculated, and another, such as one within a ligand or the loss of H2 or HX, may need less.", "breaks": [{"parts": [{"species": "GeMe2(vinyl)", "name": "dimethyl(vinyl)germanium", "spins": {"GeMe2(vinyl)": "doublet", "GeMe2(vinyl)⁺": "singlet", "GeMe2(vinyl)⁻": "singlet"}, "in_ωB97M-V_eV": {"adiabatic ionisation energy": 6.17, "adiabatic electron affinity": 1.35}}, {"species": "CH3", "name": "methyl radical", "spins": {"CH3": "doublet", "CH3⁺": "singlet", "CH3⁻": "singlet"}, "in_ωB97M-V_eV": {"adiabatic ionisation energy": 9.74, "adiabatic electron affinity": 0.05}}], "thresholds": [{"bond dissociation energy at 0 K": "GeMe3(vinyl) → GeMe2(vinyl) + CH3", "eV": {"ωB97M-V": 3.39, "PBE0-D3(BJ)": 3.27, "r²SCAN-D4": 3.08, "B2GP-PLYP-D3(BJ)": 3.34, "CCSD(T)": 3.42}, "agreement": "They agree on its sign, and span 0.34 eV (10% of ωB97M-V's).", "of_which_eV": {"zero-point": -0.21, "spin–orbit": 0.0}}, {"dissociative ionisation": "e⁻ + GeMe3(vinyl) → GeMe2(vinyl)⁺ + CH3 + 2 e⁻", "eV": {"ωB97M-V": 9.56, "PBE0-D3(BJ)": 9.48, "r²SCAN-D4": 9.39, "B2GP-PLYP-D3(BJ)": 9.5, "CCSD(T)": 9.68}, "agreement": "They agree on its sign, and span 0.29 eV (3% of ωB97M-V's).", "of_which_eV": {"zero-point": -0.19, "spin–orbit": 0.0}, "dissociation_energy_of_GeMe3(vinyl)⁺_into_these_in_ωB97M-V_eV": 0.63}, {"dissociative ionisation": "e⁻ + GeMe3(vinyl) → GeMe2(vinyl) + CH3⁺ + 2 e⁻", "eV": {"ωB97M-V": 13.12, "PBE0-D3(BJ)": 13.26, "r²SCAN-D4": 13.23, "B2GP-PLYP-D3(BJ)": 13.12, "CCSD(T)": 13.23}, "agreement": "They agree on its sign, and span 0.14 eV (1% of ωB97M-V's).", "of_which_eV": {"zero-point": -0.17, "spin–orbit": 0.0}, "dissociation_energy_of_GeMe3(vinyl)⁺_into_these_in_ωB97M-V_eV": 4.19}, {"dissociative attachment": "e⁻ + GeMe3(vinyl) → GeMe2(vinyl)⁻ + CH3", "eV": {"ωB97M-V": 2.04, "PBE0-D3(BJ)": 2.04, "r²SCAN-D4": 1.81, "B2GP-PLYP-D3(BJ)": 2.05, "CCSD(T)": 2.04}, "agreement": "They agree on its sign, and span 0.24 eV (12% of ωB97M-V's).", "of_which_eV": {"zero-point": -0.28, "spin–orbit": 0.0}}, {"dissociative attachment": "e⁻ + GeMe3(vinyl) → GeMe2(vinyl) + CH3⁻", "eV": {"ωB97M-V": 3.33, "PBE0-D3(BJ)": 3.34, "r²SCAN-D4": 3.21, "B2GP-PLYP-D3(BJ)": 3.39, "CCSD(T)": 3.37}, "agreement": "They agree on its sign, and span 0.18 eV (5% of ωB97M-V's).", "of_which_eV": {"zero-point": -0.24, "spin–orbit": 0.0}}, {"ion pair": "e⁻ + GeMe3(vinyl) → GeMe2(vinyl)⁺ + CH3⁻ + e⁻", "eV": {"ωB97M-V": 9.51, "PBE0-D3(BJ)": 9.55, "r²SCAN-D4": 9.52, "B2GP-PLYP-D3(BJ)": 9.55, "CCSD(T)": 9.63}, "agreement": "They agree on its sign, and span 0.12 eV (1% of ωB97M-V's).", "of_which_eV": {"zero-point": -0.22, "spin–orbit": 0.0}}]}, {"parts": [{"species": "GeMe3", "name": "trimethylgermanium", "spins": {"GeMe3": "doublet", "GeMe3⁺": "singlet", "GeMe3⁻": "singlet"}, "in_ωB97M-V_eV": {"adiabatic ionisation energy": 6.23, "adiabatic electron affinity": 1.22}}, {"species": "C2H3", "name": "vinyl radical", "spins": {"C2H3": "doublet", "C2H3⁺": "singlet", "C2H3⁻": "singlet"}, "in_ωB97M-V_eV": {"adiabatic ionisation energy": 8.45, "adiabatic electron affinity": 0.7}}], "thresholds": [{"bond dissociation energy at 0 K": "GeMe3(vinyl) → GeMe3 + C2H3", "eV": {"ωB97M-V": 3.78, "PBE0-D3(BJ)": 3.66, "r²SCAN-D4": 3.5, "B2GP-PLYP-D3(BJ)": 3.8, "CCSD(T)": 3.84}, "agreement": "They agree on its sign, and span 0.34 eV (9% of ωB97M-V's).", "of_which_eV": {"zero-point": -0.19, "spin–orbit": 0.0}}, {"dissociative ionisation": "e⁻ + GeMe3(vinyl) → GeMe3⁺ + C2H3 + 2 e⁻", "eV": {"ωB97M-V": 10.01, "PBE0-D3(BJ)": 9.93, "r²SCAN-D4": 9.86, "B2GP-PLYP-D3(BJ)": 10.06, "CCSD(T)": 10.17}, "agreement": "They agree on its sign, and span 0.31 eV (3% of ωB97M-V's).", "of_which_eV": {"zero-point": -0.19, "spin–orbit": 0.0}, "dissociation_energy_of_GeMe3(vinyl)⁺_into_these_in_ωB97M-V_eV": 1.08}, {"dissociative ionisation": "e⁻ + GeMe3(vinyl) → GeMe3 + C2H3⁺ + 2 e⁻", "eV": {"ωB97M-V": 12.23, "PBE0-D3(BJ)": 12.36, "r²SCAN-D4": 12.25, "B2GP-PLYP-D3(BJ)": 12.38, "CCSD(T)": 12.47}, "agreement": "They agree on its sign, and span 0.24 eV (2% of ωB97M-V's).", "of_which_eV": {"zero-point": -0.24, "spin–orbit": 0.0}, "dissociation_energy_of_GeMe3(vinyl)⁺_into_these_in_ωB97M-V_eV": 3.3}, {"dissociative attachment": "e⁻ + GeMe3(vinyl) → GeMe3⁻ + C2H3", "eV": {"ωB97M-V": 2.56, "PBE0-D3(BJ)": 2.57, "r²SCAN-D4": 2.37, "B2GP-PLYP-D3(BJ)": 2.64, "CCSD(T)": 2.58}, "agreement": "They agree on its sign, and span 0.27 eV (11% of ωB97M-V's).", "of_which_eV": {"zero-point": -0.26, "spin–orbit": 0.0}}, {"dissociative attachment": "e⁻ + GeMe3(vinyl) → GeMe3 + C2H3⁻", "eV": {"ωB97M-V": 3.08, "PBE0-D3(BJ)": 3.14, "r²SCAN-D4": 3.03, "B2GP-PLYP-D3(BJ)": 3.2, "CCSD(T)": 3.18}, "agreement": "They agree on its sign, and span 0.17 eV (6% of ωB97M-V's).", "of_which_eV": {"zero-point": -0.21, "spin–orbit": 0.0}}, {"ion pair": "e⁻ + GeMe3(vinyl) → GeMe3⁺ + C2H3⁻ + e⁻", "eV": {"ωB97M-V": 9.31, "PBE0-D3(BJ)": 9.41, "r²SCAN-D4": 9.4, "B2GP-PLYP-D3(BJ)": 9.45, "CCSD(T)": 9.5}, "agreement": "They agree on its sign, and span 0.19 eV (2% of ωB97M-V's).", "of_which_eV": {"zero-point": -0.21, "spin–orbit": 0.0}}]}], "notes": ["In ωB97M-V the lowest dissociative ionisation here is e⁻ + GeMe3(vinyl) → GeMe2(vinyl)⁺ + CH3 + 2 e⁻, at 9.56 eV. It's the lowest in the other methods too.", "In ωB97M-V the lowest dissociative attachment here is e⁻ + GeMe3(vinyl) → GeMe2(vinyl)⁻ + CH3, at 2.04 eV. It's the lowest in the other methods too."]}, "structures": [{"species": "GeMe3(vinyl)", "spin": "singlet", "in_ωB97X-D3(BJ)": {"parts": [{"part": "Ge", "count": 1, "Hirshfeld_charge_e": 0.4}, {"part": "Me", "count": 3, "distances_Å": {"Ge–C": 1.953}, "Hirshfeld_charge_e": -0.1}, {"part": "vinyl", "count": 1, "distances_Å": {"Ge–C": 1.945}, "Hirshfeld_charge_e": -0.12}], "angles_degrees": {"C–Ge–C": [109, 110]}, "zero_point_energy_eV": 4.161, "atoms_Å": "Ge 0.000 0.000 0.000; C 1.895 -0.201 -0.432; H 2.412 -0.779 0.349; H 2.381 0.784 -0.508; H 2.021 -0.727 -1.390; C -0.174 0.952 1.697; H 0.313 0.391 2.509; H -1.234 1.087 1.959; H 0.298 1.944 1.634; C -0.907 0.989 -1.416; H -1.976 1.114 -1.187; H -0.816 0.467 -2.381; H -0.461 1.989 -1.524; C -1.829 -2.177 -0.596; C -0.812 -1.760 0.164; H -2.273 -3.174 -0.488; H -2.271 -1.537 -1.370; H -0.415 -2.451 0.921"}}, {"species": "GeMe3(vinyl)⁺", "spin": "doublet", "⟨S²⟩_in_ωB97M-V": 0.76, "starts_relaxed": {"by the learned potential": 28, "by DFT": 3}, "in_ωB97X-D3(BJ)": {"parts": [{"part": "Ge", "count": 1, "Hirshfeld_charge_e": 0.48, "Hirshfeld_spin": 0.09}, {"part": "Me", "count": 2, "distances_Å": {"Ge–C": 1.924}, "Hirshfeld_charge_e": 0.02, "Hirshfeld_spin": 0.0}, {"part": "Me", "count": 1, "distances_Å": {"Ge–C": 1.963}, "Hirshfeld_charge_e": 0.05, "Hirshfeld_spin": 0.15}, {"part": "vinyl", "count": 1, "distances_Å": {"Ge–C": 2.06}, "Hirshfeld_charge_e": 0.43, "Hirshfeld_spin": 0.76}], "angles_degrees": {"C–Ge–C": [91, 106, 110, 114, 115, 117]}, "zero_point_energy_eV": 4.084, "atoms_Å": "Ge 0.000 0.000 0.000; C 1.883 -0.297 -0.261; H 2.316 -0.871 0.571; H 2.392 0.677 -0.314; H 2.068 -0.828 -1.206; C -0.509 0.615 1.794; H -0.023 0.026 2.583; H -1.597 0.626 1.936; H -0.132 1.652 1.831; C -0.940 0.878 -1.433; H -2.014 0.978 -1.219; H -0.805 0.337 -2.381; H -0.523 1.889 -1.559; C -2.079 -2.118 -0.087; C -0.835 -1.852 0.341; H -2.346 -3.137 -0.415; H -2.851 -1.345 -0.203; H -0.147 -2.554 0.833"}}], "run_times": ["ωB97X-D3(BJ) relaxations of a neutral species, with its vibrations, and its single points in four functionals and with spin–orbit coupling, and its ions at that structure, its Hartree–Fock orbitals and its dipole in small fields, in PySCF (18 atoms): 588 s on 8 vCPUs (AMD EPYC).", "CCSD(T) in a quadruple-zeta basis, in PySCF, 15 runs (13 to 18 atoms): 97 to 6,266 s each on 16 vCPUs (AMD EPYC, Intel Xeon).", "search over the ions' shapes, conformers and spins, with the learned potential OrbMol-v2, 5 runs (4 to 18 atoms): 24 to 123 s each on 4 vCPUs (AMD EPYC, Intel Xeon).", "ωB97X-D3(BJ) relaxations of a cation, with its vibrations, and its single points in four functionals and with spin–orbit coupling, in PySCF (18 atoms): 618 s on 8 vCPUs (AMD EPYC).", "ωB97X-D3(BJ) relaxations of an anion, in PySCF (18 atoms): 248 s on 8 vCPUs (AMD EPYC).", "search over shapes, conformers and spins, with the learned potential OrbMol-v2 (14 atoms): 31 s on 4 vCPUs (AMD EPYC).", "ωB97X-D3(BJ) relaxations of a neutral species, with its vibrations, and its single points in four functionals and with spin–orbit coupling, and its ions at that structure, its Hartree–Fock orbitals and its dipole in small fields, in PySCF, 4 runs (4 to 14 atoms): 35 to 954 s each on 4 vCPUs (AMD EPYC).", "ωB97X-D3(BJ) relaxations of a cation, with its vibrations, and its single points in four functionals and with spin–orbit coupling, in PySCF, 4 runs (4 to 14 atoms): 17 to 425 s each on 4 vCPUs (AMD EPYC).", "ωB97X-D3(BJ) relaxations of an anion, with its vibrations, and its single points in four functionals and with spin–orbit coupling, in PySCF, 4 runs (4 to 14 atoms): 29 to 615 s each on 4 vCPUs (AMD EPYC, Intel Xeon).", "CCSD(T) in a quadruple-zeta basis, in PySCF, 6 runs (4 to 5 atoms): 9 to 20 s each on 4 vCPUs (AMD EPYC)."]}